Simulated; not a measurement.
{"formula": "Hg3Se2Br2", "space_group": "C2/m", "property": "relaxed structure and ground state", "method": {"name": "r²SCAN+rVV10", "program": "dft", "spin_orbit_shift_from": {"band gap": "r²SCAN+rVV10+SOC", "formation energy": "r²SCAN+rVV10+SOC"}, "in_general": "The crystal is relaxed with density functional theory in a plane-wave PAW code, using r²SCAN+rVV10, with spin. That is r²SCAN, a meta-GGA functional, with the nonlocal rVV10 term for dispersion forces. DFT starts from a learned potential's guess (PET-MAD or PET-OMat) where that lies near the starting structure, and from the starting structure too where the guess goes far. A few collinear magnetic orders are tried wherever a moment survives, and the relaxation keeps the starting symmetry unless such an order lowers it. All this is at 0 K, for perfectly ordered crystals, without zero-point energy, spin–orbit coupling or a Hubbard U."}, "values": {"volume_Å3_per_atom": 28.88, "density_g_per_cm3": 7.55, "formation_energy_eV_per_atom": -0.441, "cohesive_energy_eV_per_atom": 1.95, "band_gap_eV": 1.75, "least_direct_gap_eV": 1.85, "formation_energy_with_spin_orbit_eV_per_atom": -0.441, "band_gap_with_spin_orbit_eV": 1.7, "magnetic_order": "none"}, "structure": {"cell": {"a": 17.515, "b": 9.339, "c": 9.889, "beta": 90.53}, "sites": [["Hg", "4e", 0.25, 0.25, 0], ["Hg", "4g", 0, 0.2382, 0], ["Hg", "4i", 0.2262, 0, 0.2842], ["Hg", "4i", 0.4723, 0, 0.7263], ["Hg", "8j", 0.1231, 0.224, 0.7044], ["Se", "8j", 0.0202, 0.232, 0.2535], ["Se", "8j", 0.2334, 0.268, 0.2538], ["Br", "4i", 0.1173, 0, 0.5057], ["Br", "4i", 0.1272, 0, 0.9764], ["Br", "4i", 0.3762, 0, 0.4718], ["Br", "4i", 0.3768, 0, 0.0259]], "relaxed_in": "r²SCAN+rVV10", "starting_structure": "a measured one from the Crystallography Open Database", "before_relaxation": {"space_group": "C2/m", "cell": {"a": 17.529, "b": 9.408, "c": 9.775, "beta": 90.49}, "sites": [["Hg", "4e", 0.25, 0.25, 0], ["Hg", "4g", 0, 0.2354, 0], ["Hg", "4i", 0.227, 0, 0.2855], ["Hg", "4i", 0.4751, 0, 0.7295], ["Hg", "8j", 0.124, 0.2236, 0.7012], ["Se", "8j", 0.0182, 0.2355, 0.2549], ["Se", "8j", 0.2347, 0.264, 0.254], ["Br", "4i", 0.1176, 0, 0.51], ["Br", "4i", 0.1259, 0, 0.9776], ["Br", "4i", 0.3757, 0, 0.4783], ["Br", "4i", 0.3769, 0, 0.025]]}}, "measured": ["Measured at an unlisted temperature: a = 17.529 Å, b = 9.408 Å, c = 9.775 Å and β = 90.49° (Journal of Alloys and Compounds 365, 121, 2004; COD 1532891). The relaxed volume is 0.3% larger. In the measured cell, the relaxed fractional coordinates put every atom within 0.07 Å of its measured place."], "notes_on_the_results": {"notes": ["Relaxed Hg₃Se₂Br₂: space group C2/m, 28 atoms in the primitive cell, 28.88 Å³ per atom, 7.55 g/cm³", "Neighbours: Hg1, Hg2 and Hg4 have 2 Se at 2.51 to 2.54 Å (169 to 180° apart) and 4 Br at 3.01 to 3.59 Å. Hg3 and Hg5 have 2 Se at 2.52 to 2.55 Å (161 to 165° apart), 4 Br at 2.87 to 3.71 Å and 4 Hg at 3.65 to 3.70 Å. Se1 and Se2 have 3 Hg at 2.51 to 2.55 Å. Br1 has 3 Hg (2 at 2.87 and 1 at 2.92 Å). Br2 has 7 Hg at 3.16 to 3.49 Å. Br3 has 5 Hg at 3.01 to 3.31 Å. Br4 has 9 Hg at 3.23 to 3.71 Å.", "Formation energy: −0.441 eV per atom, from solid Hg (space group R-3m), trigonal Se (space group P3_121) and solid Br₂ (space group Cmce).", "Magnetism: no moments survive from a start with parallel spins.", "Band gap (r²SCAN+rVV10): 1.75 eV, indirect, from the zone-boundary point k = (1, 0, 0) to Γ. The least direct gap is 1.85 eV, at Γ. Here k is in the reciprocal axes of the conventional cell.", "Band gap in r²SCAN+rVV10, with spin–orbit coupling: 1.70 eV, against 1.75 eV without it. With it the least direct gap is 1.81 eV.", "In r²SCAN+rVV10 the coupling hardly changes the formation energy."]}, "run_times": {"this_calculation": ["r²SCAN+rVV10 single point (28 atoms, 18 k-points, spin-polarised): 13 s on 16 vCPUs (AMD EPYC).", "r²SCAN+rVV10 single point (28 atoms, 9 k-points): 11 s on 4 vCPUs (AMD EPYC).", "r²SCAN+rVV10 relaxation, 2 runs (28 atoms): 19 s (18 k-points, 7 steps) and 48 s (50 k-points, 2 steps) on 16 vCPUs.", "r²SCAN+rVV10 single point with band energies, 2 runs (28 atoms, 18 k-points): 20 s (bands at 10 k-points) and 35 s (bands at 51 k-points) on 16 vCPUs (AMD EPYC).", "r²SCAN+rVV10+SOC single point with band energies (28 atoms, 9 k-points, bands at 10 k-points): 32 s on 16 vCPUs (AMD EPYC).", "Together these used 45 vCPU-minutes."]}}